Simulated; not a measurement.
{"formula": "Sc3PbB", "space_group": "Pm-3m", "property": "electric field gradients and quadrupole couplings", "method": {"name": "r²SCAN", "program": "dft", "known_error": "In our tests on 74 crystals, 83 quadrupole couplings of various elements lay typically 10% from the measured ones, and within 25% four times in five, though small ones can be far off."}, "notes": ["The gradients are for atoms at rest. Vzz is the tensor's principal value of largest size. A coupling is the size of eQVzz/h, for the isotope's tabulated quadrupole moment Q (Stone, IAEA, INDC(NDS)-0833, 2021).", "Spin–orbit coupling is left out, which can move the gradients at and beside Pb. In our tests it moved some heavy elements' by next to nothing, and Bi's in Bi₂Se₃ by over half."], "values": {"sites": {"Sc": {"Vzz_1e21_V_per_m2": -11.7, "asymmetry": 0.0, "Vzz_axis": "along ⟨100⟩ (towards a neighbouring B)", "isotope": "45Sc", "quadrupole_coupling_size_MHz": 62.5, "highest_NQR_line_MHz": 13.4}, "Pb": {"Vzz_1e21_V_per_m2": 0.0}, "B": {"Vzz_1e21_V_per_m2": 0.0}}}, "structure": {"cell": {"a": 4.671}, "sites": [["Sc", "3c", 0, 0.5, 0.5], ["Pb", "1a", 0, 0, 0], ["B", "1b", 0.5, 0.5, 0.5]], "relaxed_in": "r²SCAN", "starting_structure": "a measured one from the Crystallography Open Database"}, "ground_state": {"method": "r²SCAN", "program": "dft", "energy_above_hull_meV_per_atom": 0, "magnetic_order": "none"}, "notes_on_the_results": {"notes": ["Among the atoms of Sc, Vzz lies along 3 different directions."]}, "run_times": {"this_property": ["r²SCAN single point with electric field gradients, 2 runs (5 atoms): 7 s (2,048 k-points) and 10 s (4,000 k-points) on 4 vCPUs (AMD EPYC)."]}}